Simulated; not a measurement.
{"formula": "AgCu2PS4", "space_group": "Pmn2_1", "property": "point defect", "of": {"defect": "interstitial H"}, "method": {"name": "r²SCAN supercell at one k-point, searched from several starting structures in PBEsol, corrected for its size, and set against HSE06's band edges", "program": "VASP 6.6.1, with our DFT code for the band edges and the permittivity, and pydefect 0.10.1 for the correction", "known_error": "Hydrogen's levels were 0.07 eV from measured ones on average in eight semiconductors; formation energies were 0.5 eV off for Schottky and Frenkel pairs, nearly all in halides, and a like calculation of neutral oxygen vacancies was 0.8 eV off."}, "notes": ["Charges from +1 to −1 were calculated, in a supercell of 64 atoms whose images lie 11.6 Å apart. There, at one mean-value k-point, away from Γ, VASP relaxed 13 defect structures with PBEsol, and then, with r²SCAN, the best at each charge that the defect held. A relaxation stops, often at its first step in the second functional, once it is predicted to gain under 4 meV more in the first or 8 meV in the second, and that gain is counted. One that runs out of steps may have up to 50 meV left. The size correction (after Kumagai and Oba) uses a static permittivity of 9.3 to 9.8 by axis.", "H₂ is taken as no richer than at 1000 K and 1 bar, and all else is at 0 K. Steam and hydrogen's other gaseous compounds are counted only as solids at 0 K, so in a crystal that hydrogen reduces easily the true formation energy is higher.", "Only its likeliest places were calculated, so a lower one may have been missed. Only the nearest neighbours are listed, so longer bonds may be left out. HSE06 often makes so wide a gap too narrow, by a few tenths of an eV or, in the widest, by over 2 eV, so levels may lie further from one edge or both than is given, and one just inside the true gap may be missed. The edges' error also passes into the formation energies of charged states, and of those with a shallow or localised carrier.", "The remaining notes are on the crystal's structure and ground state.", "r²SCAN puts Cu's and Ag's filled d levels too high, so such a compound's gap is typically 0.6 to 1.1 eV too narrow, and can close."], "values": {"host_band_gap_eV": 2.42, "stable_charges": [1, -1], "transition_levels": [{"charges": "+1/-1", "above_valence_band_eV": 1.0, "below_conduction_band_eV": 1.42}], "formation_energy_with_fermi_level_at_valence_band_top_eV": {"+1": 1.05, "0": 2.5, "-1": 3.06}, "formation_energy_with_fermi_level_in_mid_gap_eV": 1.85, "growth_for_these_energies": {"favours_the_defect": "most", "chemical_potentials_from_elements_at_0_K_eV": {"H": -0.71}, "in_equilibrium_with": ["H₂ gas at 1000 K and 1 bar"]}, "capture_of_a_carrier": {"charge_before": 0, "captures": "hole", "zero_phonon_line_eV": 1.44, "relaxation_energy_eV": 0.49, "mean_phonon_energy_meV": 23, "huang_rhys_factor": 21.5, "classical_barrier_to_nonradiative_capture_eV": 0.46, "emission_peak_if_radiative_eV": 0.95, "emission_width_at_300_K_eV": 0.39}}, "structure": {"cell": {"a": 7.634, "b": 6.267, "c": 6.176}, "sites": [["Ag", "2a", 0, 0.1481, 0], ["Cu", "4b", 0.2486, 0.3189, 0.501], ["P", "2a", 0, 0.813, 0.5087], ["S", "2a", 0, 0.1344, 0.5936], ["S", "2a", 0, 0.7789, 0.1741], ["S", "4b", 0.2204, 0.6624, 0.6334]], "relaxed_in": "r²SCAN", "starting_structure": "a calculated one from the Materials Project"}, "ground_state": {"method": "r²SCAN", "program": "our DFT code", "energy_above_hull_meV_per_atom": 0, "magnetic_order": "none"}, "notes_on_the_results": {"notes": ["Aligned by the mean electrostatic potential, HSE06's valence-band top lies 0.68 eV below r²SCAN's, and its conduction-band bottom 0.20 eV above r²SCAN's, whose gap is 1.53 eV with the supercell's settings. Unless it is said below, a deep level stays put while those edges move, so its depth changes by that edge's shift.", "The level (+1/−1) takes more than one electron at once (negative U), and there the charge 0 lies 0.44 eV higher.", "At a charge of +1, it has 1 S at 1.36 Å. At a charge of −1, it has 1 P at 1.43 Å.", "At a charge of 0 the defect can capture a hole from the valence-band top, which frees 1.44 eV. The atoms then move, by 6.2 amu^½ Å in mass-weighted distance, and give 0.49 eV to phonons, so the emission peaks at 0.95 eV. By the forces that set off that motion, the phonons' mean energy is 23 meV, and so the Huang–Rhys factor is 21. That makes the band 0.25 eV wide at half its height in the cold, and 0.39 eV at 300 K. The two states' parabolas cross 0.46 eV up, which is the classical barrier to capture without light. Any error in HSE06's gap passes into these energies. This capture is at the level (+1/0), 1.44 eV above the valence-band top and 0.98 eV below the conduction-band bottom. That isn't among the levels above, since the state at a charge of 0 misses being stable by 0.44 eV where it comes nearest. In that state, with one unpaired electron and 53% of the atoms' spin on one S and one P, it has 1 S at 1.36 Å. Stiff modes rule the phonons' mean energy, so the Huang–Rhys factor is a lower bound. In our tests in GaN, this method's emission peaks were 0.15 to 0.9 eV too low."]}, "run_times": {"this_property": ["Our DFT code, r²SCAN single point (16 atoms, 36 k-points): 14 s on 4 vCPUs (AMD EPYC).", "Our DFT code, HSE06 single point with band energies (16 atoms, 36 k-points, bands at 4 k-points): 96 s on 16 vCPUs (AMD EPYC).", "Our DFT code, r²SCAN single point with band energies (16 atoms, 64 k-points, bands at 4 k-points): 18 s on 4 vCPUs (AMD EPYC).", "Our DFT code, r²SCAN DFPT Γ-point phonons, permittivity and Born charges with their ground state (16 atoms, 54 k-points, 54-point k-mesh for the density and further k-points of its own for the field's response): 81 s on 16 vCPUs (AMD EPYC).", "pydefect, finite-size charge corrections, 15 runs: 2 s each on 4 vCPUs (Intel Xeon), summing to 30 s.", "Its runs, timed or not, include those on the perfect crystal, and any on an element, but not those behind its hull of competing phases."]}}